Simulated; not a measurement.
{"formula": "Rb2YUS4", "space_group": "P2/m", "property": "band gap", "method": {"name": "HSE06, without phonons or spin–orbit coupling", "program": "dft", "known_error": "We have no test on such magnets, and in our tests on four magnetic dioxides of actinides HSE06 missed the measured gap by 0.3 eV on average."}, "notes": ["HSE06 with spin–orbit coupling isn't set up here for magnets.", "Spin–orbit coupling, which is left out, splits a partly filled f shell, and may change this gap markedly.", "The remaining notes are on the crystal's structure and ground state.", "A partly filled 5f shell has several states in r²SCAN, and a calculation can end in one that is up to 0.1 eV per atom above the lowest, with another gap and another ranking of the magnetic orders.", "The ground state's moments on uranium are the spins alone, without the orbital moments that spin–orbit coupling brings. The real moments on uranium, and their order, may be quite different, or they may vanish.", "r²SCAN puts the filled 5f levels of uranium too high and the empty ones too low, which can close a gap, and then makes its magnetic order unreliable.", "r²SCAN+rVV10 can give a metal moments that are too large, or that the real one lacks, and can choose the wrong order."], "caution": "The crystal's structure or ground state is in some doubt; see the notes after the results.", "values": {"band_gap_eV": 0.69, "gap_type": "direct", "valence_top_at": "Γ", "conduction_bottom_at": "Γ", "least_direct_gap_eV": 0.69, "band_gap_with_spin_orbit_eV": null}, "structure": {"cell": {"a": 7.122, "b": 4.103, "c": 7.967, "beta": 107.25}, "sites": [["Rb", "1a", 0, 0, 0], ["Rb", "1e", 0.5, 0.5, 0], ["Y", "1f", 0, 0.5, 0.5], ["U", "1g", 0.5, 0, 0.5], ["S", "2m", 0.2266, 0, 0.6947], ["S", "2n", 0.2617, 0.5, 0.3032]], "relaxed_in": "r²SCAN+rVV10", "starting_structure": "a calculated one from the Alexandria database"}, "ground_state": {"method": "r²SCAN+rVV10", "program": "dft", "energy_above_hull_meV_per_atom": 4, "band_gap_eV": 0.0, "band_gap_with_spin_orbit_eV": 0.0, "magnetic_order": "ferromagnetic", "kind_of_order_is_decided_in_this_method": false}, "notes_on_the_results": {"notes": ["Both edges belong to the majority spin.", "The structure was relaxed as a metal's, since r²SCAN+rVV10 leaves it no gap.", "The remaining notes are on the crystal's structure and ground state.", "The magnetic order is undecided, since the lowest states are too close to rank with confidence.", "The ground state's bands, in r²SCAN+rVV10, touch or overlap only slightly, and that functional can close a real gap."]}, "run_times": {"this_property": ["HSE06 single point with band energies, 3 runs (8 atoms, 72 k-points, spin-polarised): from 6.2 min to 36 min (both of those: bands at 8 k-points) on 16 vCPUs, summing to 66 min.", "PBEsol+U single point, with its SCF unconverged (8 atoms, 12 k-points, spin-polarised): 31 s on 4 vCPUs (Intel Xeon).", "PBEsol+U single point, 2 runs (8 atoms, 12 k-points, spin-polarised): 7 s to 2.3 min each on 4 vCPUs (Intel Xeon).", "PBEsol+U search for the lowest filling of the orbitals (8 atoms, 12 k-points, spin-polarised, light settings): 38 s on 4 vCPUs (Intel Xeon).", "Together these used 18 vCPU-hours."]}}